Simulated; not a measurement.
{"formula": "LaCuOS", "space_group": "P4/nmm", "property": "point defect", "of": {"defect": "F on O's site"}, "method": {"name": "HSE06 supercell at one k-point, with the atoms held where r²SCAN left them after a search in PBEsol, and corrected for its size", "program": "VASP 6.6.1, with our DFT code for the band gap and the permittivities, and pydefect 0.10.1 for the correction"}, "notes": ["Charges from +1 to −1 were calculated, in a supercell of 64 atoms whose images lie 11.3 Å apart. There, at one mean-value k-point, away from Γ, VASP relaxed ten defect structures with PBEsol, and then, with r²SCAN, the best at each charge that the defect held. A relaxation stops, often at its first step in the second functional, once it is predicted to gain under 4 meV more in the first or 8 meV in the second, and that gain is counted. One that runs out of steps may have up to 50 meV left. The size correction (after Kumagai and Oba) uses a static permittivity of 17 to 23 by axis.", "Only the nearest neighbours are listed, so longer bonds may be left out.", "The remaining notes are on the crystal's structure and ground state.", "r²SCAN puts Cu's and Ag's filled d levels too high, so such a compound's gap is typically 0.6 to 1.1 eV too narrow, and can close."], "caution": "Some of these results are doubtful; see the notes after them.", "values": {"host_band_gap_eV": 2.89, "stable_charges": [1, 0], "transition_levels": [{"charges": "+1/0", "above_valence_band_eV": 2.87, "below_conduction_band_eV": 0.02, "kind": "shallow donor"}]}, "structure": {"origin_choice": 2, "cell": {"a": 3.98, "c": 8.536}, "sites": [["La", "2c", 0.25, 0.25, 0.3515], ["Cu", "2a", 0.75, 0.25, 0], ["O", "2b", 0.75, 0.25, 0.5], ["S", "2c", 0.25, 0.25, 0.8419]], "relaxed_in": "r²SCAN", "starting_structure": "a measured one from the Crystallography Open Database"}, "ground_state": {"method": "r²SCAN", "program": "our DFT code", "energy_above_hull_meV_per_atom": 0, "magnetic_order": "none"}, "notes_on_the_results": {"notes": ["VASP then ran HSE06 on two of the defect's structures and on the perfect cell, with the atoms held. Those are the states that were stable in r²SCAN or might become so, and the hybrid hasn't tested any other charge. The valence-band top is the perfect cell's highest level, moved by r²SCAN's step from its k-point to the true top, and the gap of 2.9 eV is HSE06's by our DFT code.", "As the Fermi level rises through the gap, the defect's charge goes from +1 to 0. (+1/0) is shallow: no deeper state of its electron was found, and a hydrogen-like model with a calculated band mass of 0.62 free-electron masses binds it by roughly 0.02 eV. No negative state was found to be stable in the gap.", "Counting from the valence-band top, the study from r²SCAN's energies, in the same gap, has (+1/0) shallow, about 0.02 eV from the conduction-band bottom by a hydrogen-like model.", "At a charge of +1, it has 4 La at 2.48 Å and 4 O at 2.76 Å, where O had 4 La at 2.36 Å and 4 O at 2.81 Å.", "In HSE06 some of the charge is in a band at a charge of 0, so that state is left out.", "Much of the conduction-band bottom lies on La, whose 4f levels r²SCAN misplaces, so the defect's levels are less sure than usual. At a charge of −1 the extra electrons spread widely from each of the search's usual starting structures that settled in PBEsol, whose conduction band lies too low. So four distorted starting structures were relaxed again at a k-point where that band lies 0.33 eV higher. None gave a settled structure with those electrons localised in the gap. A DX centre isn't ruled out.", "These further numbers aren't settled. A state at a charge of 0 isn't counted, since some of the charge is in a band. If it is counted, then by HSE06's own states, at +1 and 0, (+1/0) lies 0.01 eV inside the conduction band. The energy of so spread an electron depends on the cell. At its one k-point, the perfect crystal's lowest empty level lies 0.32 eV above the conduction-band bottom, and the electron gains up to 0.12 eV by exchange with itself.", "A shallow level's depth isn't the hybrid's own, since the model takes its mass and permittivity from the study in r²SCAN. HSE06 often makes so wide a gap too narrow, by a few tenths of an eV or, in the widest, by over 2 eV, so levels may lie further from one edge or both than is given, and one just inside the true gap may be missed."], "on_the_method": {"known_error": "Twenty donors' levels were 0.13 eV from measured ones on average, but the eight deeper than 0.1 eV were 0.3 off and the worst 1.2."}}, "run_times": {"this_property": ["Our DFT code, r²SCAN single point (8 atoms, 64 k-points): 6 s on 4 vCPUs (AMD EPYC).", "Our DFT code, HSE06 single point (8 atoms, 64 k-points): 16 s on 16 vCPUs (AMD EPYC).", "Our DFT code, r²SCAN single point with band energies (8 atoms, 128 k-points, bands at 4 k-points): 6 s on 4 vCPUs (AMD EPYC).", "Our DFT code, r²SCAN DFPT Γ-point phonons, permittivity and Born charges with their ground state (8 atoms, 100 k-points, further k-points of its own for the field's response): 33 s on 16 vCPUs (AMD EPYC).", "pydefect, finite-size charge corrections, 10 runs: 3 to 4 s each on 4 vCPUs, summing to 31 s.", "Its runs, timed or not, include those on the perfect crystal, and the semilocal search for the defect's structures."]}}